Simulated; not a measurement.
{"formula": "CsPbF5", "space_group": "Imma", "property": "elastic stiffness", "method": {"name": "r²SCAN, from the stresses under small strains with the atoms relaxed, at 0 K", "program": "dft", "known_error": "In our tests of r²SCAN on semiconductors and insulators without moments, the bulk modulus was typically 6% from the measured one (167 crystals), and the shear modulus 4%, mostly too high (57)."}, "notes": ["The values leave out spin–orbit coupling.", "The remaining notes are on the crystal's structure and ground state.", "The gap of a halide in r²SCAN is typically 25 to 35% too narrow, by our tests."], "caution": "Some of these results are doubtful; see the notes after them.", "structure": {"cell": {"a": 8.481, "b": 8.548, "c": 8.423}, "sites": [["Cs", "4e", 0, 0.25, 0.7213], ["Pb", "4c", 0.25, 0.25, 0.25], ["F", "4e", 0, 0.25, 0.3142], ["F", "8g", 0.25, 0.0116, 0.25], ["F", "8i", 0.2047, 0.25, 0.0129]], "relaxed_in": "r²SCAN", "starting_structure": "a calculated one from the Alexandria database"}, "values": {"bulk_modulus_GPa": null, "shear_modulus_GPa": null, "young_modulus_GPa": null, "poisson_ratio": null, "elastically_stable": null, "elastic_constants_GPa": null, "density_g_per_cm3": 4.73}, "ground_state": {"method": "r²SCAN", "program": "dft", "energy_above_hull_meV_per_atom": 8, "magnetic_order": "none"}, "notes_on_the_results": {"notes": ["A strain of about 1% moves atoms by up to 0.40 Å, too far for the stresses to be taken as linear in it, so there are no reliable elastic constants. The crystal is very soft along that motion, or unstable. Atoms of the site F1, counting that element's sites in the structure's order, move furthest, one of them roughly along b, under the strain ε₃ = +1%, ε₄ = −0.9%, ε₅ = +1.2% (x along a and y in the plane of a and b).", "A linear fit to the stresses all the same gives, in GPa, C₁₁ = 50.5, C₁₂ = 12.1, C₁₃ = 7.7, C₂₂ = 28.0, C₂₃ = 2.4, C₃₃ = 22.6, C₄₄ = 6.1, C₅₅ = 11.6, C₆₆ = 11.1 (atoms relaxed under strains of about 1%, x along a and y in the plane of a and b). Hill's mean of those gives a bulk modulus of 14.8 GPa and a shear modulus of 10.4 GPa. These numbers may be far off, and don't count as results.", "The remaining notes are on the crystal's structure and ground state.", "The crystal's relaxation began in space group C2/c with 14 atoms in the primitive cell, and ended within 0.03 Å of the higher symmetry of space group Imma.", "Another structure of this formula, one built by analogy with a form of CsTbF₅, in space group Cmce, lies 7 meV per atom below the crystal."]}, "run_times": {"this_property": ["r²SCAN relaxation in a fixed cell for the elastic constants, 8 runs (14 atoms, 4×4×4 k-mesh): from 7 s (5 steps) to 46 s (11 steps) on 16 vCPUs, summing to 3.3 min."]}}